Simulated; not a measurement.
{"formula": "Ti5FeRu4", "space_group": "P4/mmm", "property": "magnetic moments under pressure", "method": {"name": "r²SCAN, from cells of slightly less and more volume with the shape and atoms relaxed, at 0 K", "program": "dft", "known_error": "In our tests of r²SCAN on three strongly magnetic metals, the net moment's fall with pressure was within 12% of the measured one in two of them, but three times too small in YFe₂, and in 29 crystals whose d ln m/d ln V was 1 or more, another meta-GGA found no magnetic order in half, and typically differed by a factor of two in the rest."}, "notes": ["The remaining notes are on the crystal's structure and ground state.", "r²SCAN puts the magnetic metals Cr, Fe and Co too low in energy beside many of their compounds, so one that has been made can seem unstable, most of all where that element is among its competing phases.", "r²SCAN can give a metal moments that are too large, or that the real one lacks, and can choose the wrong order."], "caution": "The crystal's structure or ground state is in some doubt; see the notes after the results.", "values": {"log_moment_slope_with_log_volume": 4.93, "hydrostatic_bulk_modulus_GPa": 212}, "structure": {"cell": {"a": 3.052, "c": 15.207}, "sites": [["Ti", "1a", 0, 0, 0], ["Ti", "2g", 0, 0, 0.2027], ["Ti", "2g", 0, 0, 0.4048], ["Fe", "1d", 0.5, 0.5, 0.5], ["Ru", "2h", 0.5, 0.5, 0.101], ["Ru", "2h", 0.5, 0.5, 0.3029]], "relaxed_in": "r²SCAN", "starting_structure": "a calculated one from the Alexandria database"}, "ground_state": {"method": "r²SCAN", "program": "dft", "energy_above_hull_meV_per_atom": 4, "magnetic_order": "antiferromagnetic", "kind_of_order_is_decided_in_this_method": false}, "notes_on_the_results": {"notes": ["With 2% less and more volume (steps of 0.02 in ln V), and the shape and atoms relaxed, in the same magnetic order, the pressure changes by +4.43 and −4.04 GPa, which is a bulk modulus of 212 GPa. Each 1% of volume changes a by 0.33% and c by 0.33%.", "The integral of the spin density's size, which is 0.26 μB per atom, changes by −9.45% when squeezed and by +10.28% when stretched, so d ln m/d ln V is 4.93.", "The remaining notes are on the crystal's structure and ground state.", "The magnetic order is undecided, since the lowest states are too close to rank with confidence."]}, "run_times": {"this_property": ["r²SCAN relaxation in a fixed cell, 5 runs (20 atoms, 324 k-points, spin-polarised): from 50 s (2 steps) to 1.7 min (3 steps) on 16 vCPUs, summing to 5.6 min."]}}